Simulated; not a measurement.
{"film": "amorphous In–Ta oxide (In:Ta = 5:1)", "defect": "one H in an oxygen vacancy", "series": "Single H atoms in oxygen vacancies in amorphous In–Ta oxide (In:Ta = 5:1), from site to site", "method": "Plane-wave PAW DFT in our DFT code, at the one k-point (¼, ¼, ¼) and at the film's own fixed lattice. r²SCAN found the structures, with the middle of a smooth cutoff at 330 eV in the searches and then at 540 eV. HSE06, DD-PBE0 and HISS are single points at those structures, at 510 eV. DD-PBE0 has 1/ε∞ = 0.243 of exact exchange, by the film's calculated ε∞, and HISS is a double range-separated hybrid. An even number of electrons was relaxed without spin, and then tested for a lower magnetic state in r²SCAN, but in the hybrids' single points only at saddles with a narrow gap, and where Ta has about a fifth or more of r²SCAN's highest filled level. \"HSE06, relaxed\" is no single point, but has each structure converged again in HSE06. At each charge DFT relaxed starting structures about the site, and for a full shell that stayed there a learned potential proposed more. The lowest form at the site was taken, which needn't be the lowest in the cell. Where hops were searched, it then settled, step by step, into any lower minimum that it reaches with its electrons kept, either over less than 0.2 eV or, if that minimum is no hop away, by a way no higher than its lowest hop. Values are for the settled form unless they say otherwise. No search was made for single electrons on one or two Ta ions, which r²SCAN may not hold. Only forms with the H on metal were searched, and a hydroxyl beside trapped electrons may lie lower, as one did by 1.1 eV in r²SCAN in a cell of amorphous SnO₂. Further electrons count as the defect's if a metal within 4.2 Å of the H has a good share of them, so their trap may be a new bond beside it. Some starts at −1 moved metals, an O or the H by 1 to 3 Å to make room for one, and how fast such a form arises is unknown. The learned potential followed up only the first round of those starts, and only where that gave a new or lower form. A formation energy has the Fermi level at the conduction edge, counts O from ½O₂ and H from ½H₂ at rest, and has Kumagai and Oba's correction for a charge's images. A level (q/q′) is the Fermi level at which those charges tie. Levels are counted from the same method's conduction edge in the perfect cell, with its atoms at rest, so a negative one is in the gap and a positive one in the band. That edge is at Γ, from a 2×2×2 mesh. Electrons that spread over more than a quarter of the atoms are the band's, and give no value. Atoms' shares and charges, lengths and harmonic wavenumbers are r²SCAN's. A free energy adds the ideal gas and three modes for each atom that comes or goes, and no other change in the film's vibrations or edges. To see whether the glass itself had relaxed, each full shell's form was undone, with any missing O put back in the best of up to 25 holes. A form one hop away wasn't, and may include such a gain. It's the end of one of the lowest few hops, and others may end lower. A metal counts as bonded to O and to H within 2.65 and 2.45 Å for In and 2.6 and 2.3 Å for Ta. A bond to O is broken or made if it passes that by 0.15 Å on both sides. Coordinates are in Å from the O, the vacant site, the H or the middle of two H.", "film's_making": "The film is modelled by 6 cubic and periodic cells of 160 atoms, with no surface and no hydrogen of their own. They're fully oxidised (In at +3, Ta at +5), so no cation dopes them, and they have no carriers. A learned potential cooled each from a melt, at 30 K/ps from 1,900 to 700 K, at no pressure. Its cations began mixed at random, and cells so small can't show whether they would separate. r²SCAN relaxed the cells to zero pressure, though a cube keeps a shear stress, mostly of 1 to 2 GPa, and aged them: it put a vacancy (neutral, and +2) or a proton at each O, or a hydride beside each metal atom, relaxed, undid that and relaxed again, and kept forms that were over 0.04 eV lower with no O–O or metal–metal bond. A wider search can still find lower ones. A sputtered or ALD film isn't made so, and its structure may differ.", "known_errors": "A random sample of defects was repeated, across some tens of amorphous oxides of In or Sn with various other cations. At the same structures, 34 r²SCAN levels differed in VASP by 0.03 eV, and 70 formation energies by 0.05 (root mean squares; 2 and 4% of the gap). From each method's conduction edge, 136 levels lay on average 0.53 eV higher in r²SCAN than in the RPA with G₀W₀'s edge, and 0.38 higher in HSE06 (20 and 14% of G₀W₀'s gap). DD-PBE0's and HISS's differed from the RPA's by 2 and 4% of it (root mean squares), though their gaps are 19 and 23% wider. None of those was a one-electron level, or that of a hydroxyl's own search. The following tests are of the same methods in amorphous In–Ga–Zn oxides, and not in this film. At 34 sites r²SCAN's search was repeated with twice the effort and another seed. Of their 60 forms, 49 kept their energy within 0.05 eV. Seven came out lower, by up to 0.4 eV (about 30% of r²SCAN's gap), and four higher, by up to 0.75. Forms in five compositions were relaxed again in cells eight times as large, in r²SCAN at the lower cutoff and with no new search. Some bare vacancies then gave their electrons to the band, and fell by 0.4 to 1.5 eV (30% of r²SCAN's gap or more), so the small cell can hold forms that a film wouldn't. They were all three neutral ones whose filled level lay within 0.3 eV of the conduction edge, three of 13 from there to 0.7, and seven of nine at +1 within 0.6, but none of 13 deeper forms. With electrons kept at the defect, 39 levels moved by 0.05 eV (root mean square; 4% of that gap), and 81 formation energies by 0.06, but 20 others, in which more than five atoms move over 0.5 Å, by 0.18 (15%). Those tests were made before starts that rearrange the film were added at −1. With about twice the starts, that form's energy then stayed within 0.05 eV at 11 of 16 sites, fell at two, by up to 0.7 eV (about half of r²SCAN's gap), and rose at three, by up to 0.5. In cells eight times as large, 20 forms with two electrons trapped beside one H were relaxed again too. Five of the nine whose filled level lay over r²SCAN's conduction edge or within 0.3 eV of it gave them to the band, but none of 11 deeper ones. With their electrons kept, their levels moved by 0.05 eV (root mean square; 3% of r²SCAN's gap).", "lab_check": "Nothing that this method gives for defects in this film has been checked against measurements. Against six measured amorphous oxides with Sn or Mg, HSE06's gaps were on average 31% too narrow, and HISS's and DD-PBE0's 12 and 15% off (root mean squares). What follows is of the same method in oxides of In, Ga and Zn alone. We found no measured thermodynamic level or formation energy of this defect in an amorphous film, so those and their trends with composition are unchecked. In crystalline ZnO, r²SCAN makes H on an O site a shallow donor, as is observed. Five of hydrogen's harmonic wavenumbers in crystalline ZnO and In₂O₃ were 5.3% from measured ones in r²SCAN (root mean square, with the stretches' anharmonicity taken out), which just misses our bar of 5%. This defect's two were 8% low and 5% high. HSE06's gap of amorphous InGaZnO₄ is 21% under measured ones, and DD-PBE0's and HISS's are 8 to 9% over.", "cell": {"atoms": "In50 Ta10 O100", "side_Å": 12.94, "film's_density_g/cm³": 7.25}, "site": "cell 5, site 101 (In2Ta), an O that was chosen at random, apart from its cell's others", "that_O_in_the_perfect_film": {"its_metals_(and_how_many_O_each_has)": "Ta at 1.99 Å (6 O), In at 2.07 Å (5 O), In at 2.15 Å (6 O)", "Bader_charge_e": -1.28, "electron's_potential_energy_over_the_mean_at_O_eV": 0.07, "atoms_within_3.5_Å_xyz": "O 0.00 0.00 0.00; Ta 1.32 -1.40 -0.53; In -1.90 -0.79 -0.22; In 0.83 1.08 1.66; O 0.36 -2.51 0.71; O 2.64 -0.33 0.51; O 2.06 -0.08 -1.98; O 0.40 -1.97 -2.12; O 1.77 2.30 0.35; O -1.95 -1.16 2.03; O -2.37 0.33 -2.08; O -1.18 1.76 2.38; O 0.82 -0.38 3.13; O -1.03 2.73 -1.49; O -3.30 0.67 0.45"}, "cell's_gap_eV": {"r²SCAN": 1.64, "HSE06": 2.66, "DD-PBE0": 3.3, "HISS": 3.59, "HSE06, relaxed": 2.7}, "calculated_static_permittivity_in_the_correction": 18.8, "charges": [{"charge": "+1", "starting_structures": "25", "hydrogen_is": "H on metal", "hydrogen": [{"nearest_O_Å": 2.575, "its_metals": "In at 1.80 Å (4 O), Ta at 2.15 Å (5 O)", "Bader_charge_e": -0.46}], "from_the_chosen_site_Å": 0.21, "film's_change": {"furthest_move": "In by 0.77 Å", "move_over_0.5_Å": "1 In", "bonds_broken": "1 In–O", "bonds_made": "1 In–O"}, "atoms_within_3.5_Å_xyz": "H 0.00 0.00 0.00; In -1.65 -0.72 0.02; Ta 1.48 -1.52 -0.34; O 0.41 -2.36 0.95; O 1.98 -0.01 -1.69; O 0.48 -1.99 -1.89; O 2.66 -0.38 0.78; In 1.62 1.07 2.21; O -2.28 0.36 -1.90; O 1.89 2.27 0.60; O -1.82 -1.11 2.26; O -0.91 2.70 -1.27; O -3.17 0.67 0.62; O -1.11 1.77 2.61", "H's_wavenumbers_cm⁻¹": [1513, 948, 665], "formation_energy_eV": {"r²SCAN": 3.18, "HSE06": 3.2, "DD-PBE0": 3.49, "HISS": 3.83, "HSE06, relaxed": 3.21}, "of_which_the_images'_correction_in_r²SCAN_eV": 0.07, "a_lower_form_one_hop_away": {"hop": "from H on metal to a hydroxyl", "barrier_in_r²SCAN_eV": 1.01, "formation_energy_eV": {"r²SCAN": 3.1, "HSE06": 2.97, "DD-PBE0": 3.28, "HISS": 3.67, "HSE06, relaxed": 2.98}}, "to_add_for_a_free_energy_eV": {"note": "Those two gases can't be in equilibrium together. In H₂, water sets a far lower potential for O, which wasn't calculated."}}, {"charge": "0", "starting_structures": "11, of which 9 gave electrons to the conduction band", "hydrogen_is": "H on metal", "hydrogen": [{"nearest_O_Å": 2.547, "its_metals": "In at 1.84 Å (4 O), Ta at 2.27 Å (5 O), In at 2.33 Å (5 O)", "Bader_charge_e": -0.48}], "trapped_electrons": {"of_the_highest_filled_level": "In with 4 O has 18% (and gains 0.31 e), In with 4 O has 14% (and gains 0.26 e)", "closest_of_those_metals": "In–In at 3.47 Å, against 3.48 in the perfect film"}, "from_the_chosen_site_Å": 0.15, "film's_change": {"furthest_move": "O by 3.14 Å", "move_over_0.5_Å": "7 O", "bonds_broken": "5 In–O and 1 Ta–O", "bonds_made": "7 In–O and 2 Ta–O"}, "trapped_electrons'_Kohn–Sham_level_eV": {"r²SCAN": -0.71, "HSE06": -1.19, "DD-PBE0": -1.81, "HISS": -1.67}, "formation_energy_eV": {"r²SCAN": 5.22, "HSE06": 5.29, "DD-PBE0": 5.28, "HISS": 5.92}}, {"charge": "−1", "starting_structures": "93, of which 50 gave electrons to the conduction band, 2 trapped their charge elsewhere in the film and 2 went to another place or bonding", "hydrogen_is": "H on metal", "hydrogen": [{"nearest_O_Å": 2.57, "its_metals": "In at 1.80 Å (4 O), Ta at 2.14 Å (5 O)", "Bader_charge_e": -0.46}], "trapped_electrons": {"of_the_highest_filled_level": "In with 3 O has 29% (and gains 0.90 e), In with 4 O has 9% (and gains 0.29 e)", "closest_of_those_metals": "In–In at 2.76 Å, against 3.03 in the perfect film"}, "from_the_chosen_site_Å": 0.29, "film's_change": {"furthest_move": "O by 1.55 Å", "move_over_0.5_Å": "13 O, 5 In and 1 Ta", "bonds_broken": "11 In–O and 1 Ta–O", "bonds_made": "8 In–O"}, "atoms_within_3.5_Å_xyz": "H 0.00 0.00 0.00; In -1.66 -0.67 0.17; Ta 1.42 -1.56 -0.35; O 1.97 -0.08 -1.64; O 0.34 -2.37 0.97; O 2.63 -0.37 0.80; O 0.45 -2.04 -1.87; In 1.64 0.99 2.22; O -2.37 0.44 -1.73; O 1.80 2.34 0.62; O -1.72 -1.06 2.41; O -0.95 2.80 -1.22; O -3.28 0.63 0.75", "H's_wavenumbers_cm⁻¹": [1541, 944, 660], "trapped_electrons'_Kohn–Sham_level_eV": {"r²SCAN": -0.91, "HSE06": -1.52, "DD-PBE0": -2.16, "HISS": -2.09, "HSE06, relaxed": -1.46}, "formation_energy_eV": {"r²SCAN": 4.73, "HSE06": 4.16, "DD-PBE0": 3.87, "HISS": 4.0, "HSE06, relaxed": 4.14}, "of_which_the_images'_correction_in_r²SCAN_eV": 0.04, "to_add_for_a_free_energy_eV": {"note": "Those two gases can't be in equilibrium together. In H₂, water sets a far lower potential for O, which wasn't calculated."}}], "level_(+1/−1)_from_the_conduction_edge_eV": {"r²SCAN": 0.77, "HSE06": 0.48, "DD-PBE0": 0.19, "HISS": 0.09, "HSE06, relaxed": 0.47}, "that_level_with_the_lower_forms_one_hop_away_eV": {"r²SCAN": 0.82, "HSE06": 0.59, "DD-PBE0": 0.29, "HISS": 0.17, "HSE06, relaxed": 0.58}, "stable_charge_at_the_conduction_edge,_before_any_hop": {"r²SCAN": "+1", "HSE06": "+1", "DD-PBE0": "+1", "HISS": "+1", "HSE06, relaxed": "+1"}, "those_methods_agree_on_it": true, "notes": ["At charge 0, relaxing in HSE06 led to another structure, with a move of 0.9 Å, so that has no value.", "At charge −1, a start whose charge was trapped further off, and so doesn't count as this defect's, lay 0.2 eV lower in the search.", "At charge −1, the film doesn't go back once the defect is undone, but in r²SCAN stays 0.15 eV over where it began."], "note_on_the_runs": "A run of rough relaxations has up to four, with the time of all and the steps of the longest.", "run_times": ["rough r²SCAN relaxations of a search, in our DFT code, 68 runs (160 atoms): 100 to 3,553 s each on 4 vCPUs (AMD EPYC, AMD EPYC 9755, Intel Xeon).", "relaxations with a learned potential, and not DFT, 2 runs (160 atoms): 6 to 7 s each on one shared H100.", "r²SCAN relaxation and single point, in our DFT code, 6 runs (160 atoms): 248 to 603 s each on 8 vCPUs (AMD EPYC, AMD EPYC 9755, Intel Xeon).", "single points in HSE06, DD-PBE0, HISS, with the search for lower states, in our DFT code, 5 runs (160 atoms): 59 to 111 s each on one H100.", "HSE06 relaxation and single point, in our DFT code, 5 runs (160 atoms): 26 to 58 s each on one H100.", "r²SCAN force constants by finite differences, in our DFT code, 3 runs (160 atoms): 201 to 431 s each on 8 vCPUs (AMD EPYC, AMD EPYC 9755).", "the molecule O₂ in each method, in our DFT code (2 atoms): 53 s on one H200.", "the molecule H₂ in each method, in our DFT code (2 atoms): 69 s on one H200.", "single points in r²SCAN, HSE06, DD-PBE0, HISS, with the search for lower states, in our DFT code (160 atoms): 149 s on one H100.", "single points in HSE06, with the search for lower states, in our DFT code (160 atoms): 41 s on one H100."]}